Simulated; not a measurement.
{"formula": "CaTa2O6", "space_group": "Pnma", "property": "effective masses", "method": {"name": "r²SCAN without spin–orbit coupling or phonons, as the bare bands' conductivity masses, averaged over each edge's carriers at 300 K", "program": "The DFT code and BoltzTraP2 26.3.1"}, "notes": ["A carrier's mass is the harmonic mean over directions.", "The distance to the next band is the least at one k-point, among the states within 0.1 eV of the edge.", "Spin–orbit coupling on its heavy atoms can change the masses markedly.", "Coordinates of k are in the reciprocal axes of the conventional cell.", "The remaining notes are on the crystal's structure and ground state.", "In a wide-gap oxide of Ti, V, Nb, Ta, Mo or W, the gap in r²SCAN is typically 0 to 15% below the measured edge of absorption, by our tests."], "caution": "Some of these results are doubtful; see the notes after them.", "structure": {"cell": {"a": 11.093, "b": 7.505, "c": 5.363}, "sites": [["Ca", "4c", 0.0419, 0.25, 0.0416], ["Ta", "8d", 0.1411, 0.5056, 0.538], ["O", "4c", 0.1449, 0.25, 0.4479], ["O", "4c", 0.378, 0.25, 0.1631], ["O", "8d", 0.0241, 0.5406, 0.2712], ["O", "8d", 0.2122, 0.061, 0.8704]], "relaxed_in": "r²SCAN", "starting_structure": "a measured one from the Crystallography Open Database"}, "values": {"electron_mass_mₑ": 1.5, "electron_masses_by_direction_mₑ": {"along b": 0.87, "along a": 1.5, "along c": 7.2}, "electron_density_of_states_mass_mₑ": 2.0, "effective_density_of_conduction_states_at_300_K_per_cm3": 7.2e+19, "conduction_bottom_at": "Γ", "distance_to_the_next_conduction_band_eV": 0.07, "hole_mass_mₑ": 6.5, "hole_masses_by_direction_mₑ": {"along b": 3.5, "along a": 10, "along c": 12}, "hole_density_of_states_mass_mₑ": 9.4, "effective_density_of_valence_states_at_300_K_per_cm3": 7.2e+20, "valence_top_at": "near k = (0, 0.26, 0)", "distance_to_the_next_valence_band_eV": 0.0}, "ground_state": {"method": "r²SCAN", "program": "dft", "energy_above_hull_meV_per_atom": 0, "magnetic_order": "none"}, "notes_on_the_results": {"notes": ["The valence band comes within 0.02 eV of its top at Γ too."], "on_the_method": {"known_error": "We have no test on bands as narrow as its holes', whose masses depend strongly on the functional, and whose real carriers often hop as small polarons, while in our tests the electrons' masses of 12 semiconductors were 8% off HSE06's."}}, "run_times": {"this_property": ["r²SCAN single point with band energies, 2 runs (36 atoms, 24 k-points): 15 s (bands at 2 k-points) and 78 s (bands at 30 k-points) on 4 vCPUs.", "r²SCAN single point with band energies, 3 runs (36 atoms, 24 k-points): from 44 s (bands at 180 k-points) to 1.7 min (bands at 320 k-points) on 16 vCPUs, summing to 3.6 min.", "r²SCAN single point with band energies, 2 runs (36 atoms, 24 k-points): 5 s (bands at 98 k-points) and 8 s (bands at 250 k-points) on one H100 GPU.", "BoltzTraP2, band interpolation and Boltzmann transport (36 atoms, 16 bands, 526 irreducible k-points): 13 s on 4 vCPUs (AMD EPYC).", "Together these used 64 vCPU-minutes and 14 s of an H100."]}}